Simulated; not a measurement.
{"formula": "ZrNb2C3", "space_group": "Immm", "property": "surface energy and work function", "of": {"face": "(1 0 1)", "terminations": ["ZrC, with NbC at 1.01 Å beneath it as cut", "NbC, with NbC at 1.03 Å beneath it as cut"]}, "method": {"name": "r²SCAN on a slab", "program": "dft", "known_error": "In our r²SCAN tests, work functions were 0.2 eV too low on average and up to 0.7 (37 faces of 16 crystals), and five elements' mean surface energies within 21% of measurement; compounds' are untested."}, "notes": ["The surface stress is rough: in our test on one face of a metal, it went from 0.8 to 1.9 N/m with the mesh and the thickness.", "The cut breaks 21.6 Zr–Nb (3.21 to 3.23 Å), 17.3 Nb–C (2.25 to 2.27 Å), 17.3 Nb–Nb (3.22 to 3.23 Å), 8.6 Zr–C (2.31 Å) and 4.3 Zr–Zr (3.22 Å) bonds per nm², for the two new faces together.", "The slab's two sides differ, so its energy and stress are their means, and any pair of numbers is in the order of the terminations.", "The slab is bare and stoichiometric. A learned potential (PET-OMat) chose its cut and starting positions, from which r²SCAN relaxed it, with its middle held. A reconstruction may have been missed, and no other thickness was tried."], "structure": {"cell": {"a": 3.217, "b": 4.556, "c": 9.652}, "sites": [["Zr", "2a", 0, 0, 0], ["Nb", "4i", 0, 0, 0.3347], ["C", "2d", 0.5, 0, 0.5], ["C", "4j", 0.5, 0, 0.1712]], "relaxed_in": "r²SCAN", "starting_structure": "a calculated one from the Alexandria database", "slab": {"atoms": 30, "thickness_A": 15.3, "surface_cell": {"a": 4.56, "b": 5.57, "gamma": 114.1}}}, "values": {"mean_surface_energy_J_per_m2": 2.36, "work_function_eV": [2.71, 3.73], "mean_tensile_surface_stress_averaged_over_directions_N_per_m": 1.0, "outer_atoms_move_out_from_slab_middle_A": [{"Zr": -0.08, "C": -0.12}, {"Nb": -0.21, "C": -0.02}]}, "ground_state": {"method": "r²SCAN", "program": "dft", "energy_above_hull_meV_per_atom": 16, "magnetic_order": "none"}, "run_times": {"this_property": ["The learned potential PET-OMat, first guess at the structure, which DFT may not use (6 atoms): 11 s on 4 vCPUs (AMD EPYC).", "The learned potential PET-OMat, screening and relaxations of candidate slabs, 3 runs (at most 112 atoms): from 26 s (1 face) to 1.7 min (14 faces) on 16 vCPUs (AMD EPYC), summing to 2.7 min.", "r²SCAN relaxation in a fixed cell (30 atoms, 64 k-points, cell with vacuum, 6 steps): 19 s on 16 vCPUs (AMD EPYC).", "r²SCAN single point (30 atoms, 144 k-points, cell with vacuum): 18 s on 16 vCPUs (AMD EPYC).", "r²SCAN single point (6 atoms, 4,176 k-points): 28 s on 4 vCPUs (Intel Xeon 6975P-C).", "r²SCAN relaxation in a fixed cell, 2 runs (cell with vacuum): 32 s (30 atoms, 64 k-points, 7 steps) and 43 s (36 atoms, 48 k-points, 6 steps) on 16 vCPUs (AMD EPYC).", "r²SCAN single point, 4 runs: from 9 s (6 atoms, 3,168 k-points) to 43 s (36 atoms, 108 k-points, cell with vacuum) on 16 vCPUs (AMD EPYC), summing to 1.9 min.", "Together these used 1.8 vCPU-hours.", "These runs were for 3 cuts of its faces together."]}}